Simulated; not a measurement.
{"formula": "YPSe4", "space_group": "P-1", "property": "Bader charges", "method": {"name": "r²SCAN+rVV10, with Bader's analysis of the density", "program": "our DFT code", "known_error": "In our tests on over 100 crystals, our DFT code's and VASP's mean charges of an element differed by 0.01 e in the median, and by about 0.3 e at most, in perchlorates, where our DFT code's match a calculation with all the electrons."}, "notes": ["Sites are numbered by element in the order of the structure's list, and are given only where an element's atoms differ by 0.05 e or more.", "A Bader charge is not an oxidation state: in a salt it's usually smaller, and in an alloy it also counts how the atoms share the space.", "Our own script averages the atoms' charges, and gives any maximum of the density on a bond between two like atoms of a non-metal or metalloid to those atoms.", "The remaining notes are on the crystal's structure and ground state.", "The gap in r²SCAN+rVV10 is typically 20 to 30% too narrow, by our tests."], "structure": {"cell": {"a": 6.676, "b": 6.862, "c": 7.138, "alpha": 85.67, "beta": 87.79, "gamma": 83.23}, "sites": [["Y", "2i", 0.2076, 0.2061, 0.0648], ["P", "2i", 0.3048, 0.7625, 0.7968], ["Se", "2i", 0.0861, 0.0282, 0.7352], ["Se", "2i", 0.1123, 0.5257, 0.7595], ["Se", "2i", 0.3857, 0.7688, 0.0966], ["Se", "2i", 0.4287, 0.258, 0.386]], "relaxed_in": "r²SCAN+rVV10", "starting_structure": "a calculated one from the Open Quantum Materials Database"}, "values": {"mean_charges_e": {"Y": 1.96, "P": 0.51, "Se": -0.62}, "charges_of_unlike_sites_e": {"Se1": -0.65, "Se2": -0.66, "Se3": -0.65, "Se4": -0.5}, "mean_basin_volumes_Å3": {"Y": 15.5, "P": 14.6, "Se": 32.9}}, "ground_state": {"method": "r²SCAN+rVV10", "program": "our DFT code", "energy_above_hull_meV_per_atom": 0, "magnetic_order": "none"}, "run_times": {"this_property": ["Our DFT code, r²SCAN+rVV10 single point with Bader charges (12 atoms, 140 k-points): 19 s on 16 vCPUs (AMD EPYC)."]}}